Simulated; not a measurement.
{"formula": "Rb2CeCu2Se4", "space_group": "C2/m", "property": "effective masses", "method": {"name": "r²SCAN+rVV10 without spin–orbit coupling or phonons, as the bare bands' conductivity masses, averaged over each edge's carriers at 300 K", "program": "The DFT code and BoltzTraP2 26.3.1"}, "notes": ["A carrier's mass is the harmonic mean over directions.", "The distance to the next band is the least at one k-point, among the states within 0.1 eV of the edge.", "Values are capped at 50 mₑ. A heavier mass is only rough, and the interpolation's noise can make it far too light.", "Coordinates of k are in the reciprocal axes of the conventional cell.", "The remaining notes are on the crystal's structure and ground state.", "r²SCAN leaves the 4f electron of trivalent Ce at the Fermi level, which can make an insulator a metal. A partly filled 4f shell has several states in r²SCAN, and a calculation can end in one that is up to 0.1 eV per atom above the lowest.", "r²SCAN+rVV10 puts Cu's and Ag's filled d levels too high, so such a compound's gap is typically 0.6 to 1.1 eV too narrow, and can close."], "caution": "Some of these results are doubtful; see the notes after them.", "values": {"electron_mass_mₑ": 22, "electron_masses_by_direction_mₑ": {"along b": 7.6, "at 3° from c": "over 50", "at 3° from the normal to the bc plane": "over 50"}, "electron_density_of_states_mass_mₑ": 23, "effective_density_of_conduction_states_at_300_K_per_cm3": 2.8e+21, "conduction_bottom_at": "zone-boundary point k = (0.5, 0.5, 0)", "distance_to_the_next_conduction_band_eV": 0.0, "hole_mass_mₑ": 1.3, "hole_masses_by_direction_mₑ": {"along b": 0.47, "along a": 12, "normal to the ab plane": "over 50"}, "hole_density_of_states_mass_mₑ": 4.5, "effective_density_of_valence_states_at_300_K_per_cm3": 2.4e+20, "valence_top_at": "Γ", "distance_to_the_next_valence_band_eV": 0.23}, "structure": {"cell": {"a": 14.993, "b": 4.128, "c": 8.012, "beta": 109.11}, "sites": [["Rb", "4i", 0.137, 0, 0.561], ["Ce", "2a", 0, 0, 0], ["Cu", "4i", 0.3214, 0, 0.0146], ["Se", "4i", 0.1999, 0, 0.1673], ["Se", "4i", 0.4785, 0, 0.234]], "relaxed_in": "r²SCAN+rVV10", "starting_structure": "a calculated one from the Alexandria database"}, "ground_state": {"method": "r²SCAN+rVV10", "program": "dft", "energy_above_hull_meV_per_atom": 0, "magnetic_order": "none"}, "notes_on_the_results": {"notes": ["Electrons, whose edge lies at the zone-boundary point k = (0.5, 0.5, 0): 7.64 mₑ along b, 330 at 3° from c and 1400 at 3° from the normal to the bc plane, with a harmonic mean of 22.3. Their density-of-states mass, with all bands and valleys, is 23.3 mₑ. At the edge's own wavevector, the next band lies 0.04 eV higher. Among the states within 0.1 eV of the edge, that vertical distance falls to zero.", "Holes, whose edge lies at Γ: 0.47 mₑ along b, 12.4 along a and 850 normal to the ab plane, with a harmonic mean of 1.35. Their density-of-states mass, with all bands and valleys, is 4.52 mₑ. At the edge's own wavevector, the next band lies 0.35 eV lower. Among the states within 0.1 eV of the edge, that vertical distance falls to about 0.23 eV.", "The gap of these bands, 0.25 eV, is well under HSE06's with spin–orbit coupling, 0.98, so their edges may be other states than the real ones, or have other shapes.", "The conduction band may be cerium's 4f, which r²SCAN misplaces.", "The remaining notes are on the crystal's structure and ground state.", "Its Ce comes out tetravalent, with no moment, which is doubtful in a compound without N, O, F or Cl: in our tests Ce was trivalent in all 30 such compounds that had a gap and a measured structure, though most of their formulas ask for that. So the real crystal, if it exists, may have moments on Ce, and then a narrower gap or none, whatever the method's usual error."], "on_the_method": {"known_error": "We have no test on bands as narrow as its electrons', whose masses depend strongly on the functional, and whose real carriers often hop as small polarons."}}, "run_times": {"this_property": ["r²SCAN+rVV10 single point with band energies, 6 runs (9 atoms, 108 k-points): from 6 s (bands at 64 k-points) to 30 s (bands at 320 k-points) on 16 vCPUs, summing to 1.8 min.", "r²SCAN+rVV10 single point with band energies (9 atoms, 108 k-points, bands at 1 k-point): 19 s on 4 vCPUs (Intel Xeon).", "BoltzTraP2, band interpolation and Boltzmann transport (9 atoms, 9 bands, 625 irreducible k-points): 28 s on 4 vCPUs (AMD EPYC).", "Together these used 32 vCPU-minutes."]}}